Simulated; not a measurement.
{"formula": "CaHBr", "space_group": "P4/nmm", "property": "Bader charges", "method": {"name": "r²SCAN+rVV10, with Bader's analysis of the density", "program": "our DFT code", "known_error": "In our tests on over 100 crystals, our DFT code's and VASP's mean charges of an element differed by 0.01 e in the median, and by about 0.3 e at most, in perchlorates, where our DFT code's match a calculation with all the electrons."}, "notes": ["A Bader charge is not an oxidation state: in a salt it's usually smaller, and in an alloy it also counts how the atoms share the space.", "Our own script averages the atoms' charges, and gives any maximum of the density on a bond between two like atoms of a non-metal or metalloid to those atoms.", "The remaining notes are on the crystal's structure and ground state.", "The gap in r²SCAN+rVV10 is typically 20 to 30% too narrow, by our tests."], "structure": {"origin_choice": 2, "cell": {"a": 3.834, "c": 7.868}, "sites": [["Ca", "2c", 0.25, 0.25, 0.1638], ["H", "2a", 0.75, 0.25, 0], ["Br", "2c", 0.25, 0.25, 0.6699]], "relaxed_in": "r²SCAN+rVV10", "starting_structure": "a measured one from the Crystallography Open Database"}, "values": {"mean_charges_e": {"Ca": 1.53, "H": -0.73, "Br": -0.79}, "mean_basin_volumes_Å3": {"Ca": 13.4, "H": 10.4, "Br": 34.1}}, "ground_state": {"method": "r²SCAN+rVV10", "program": "our DFT code", "energy_above_hull_meV_per_atom": 0, "magnetic_order": "none"}, "run_times": {"this_property": ["Our DFT code, r²SCAN+rVV10 single point with Bader charges (6 atoms, 384 k-points): 7 s on 4 vCPUs (AMD EPYC)."]}}